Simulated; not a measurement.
{"formula": "In2Ga4Sn3", "space_group": "C2/m", "property": "Bader charges", "method": {"name": "r²SCAN, with Bader's analysis of the density", "program": "our DFT code", "known_error": "In our tests on over 100 crystals, our DFT code's and VASP's mean charges of an element differed by 0.01 e in the median, and by about 0.3 e at most, in perchlorates, where our DFT code's match a calculation with all the electrons."}, "notes": ["Sites are numbered by element in the order of the structure's list, and are given only where an element's atoms differ by 0.05 e or more.", "A Bader charge is not an oxidation state: in a salt it's usually smaller, and in an alloy it also counts how the atoms share the space.", "Our own script averages the atoms' charges, and gives any maximum of the density on a bond between two like atoms of a non-metal or metalloid to those atoms.", "Electrons between the atoms, as in an electride, count as an atom's unless the density has a maximum there.", "The values leave out spin–orbit coupling.", "The remaining notes are on the crystal's structure and ground state.", "r²SCAN puts grey tin, the reference for Sn, about 0.1 eV per atom too far below white tin, the metal (against the real difference in Mehl et al., arXiv:2010.07168). So a metal's formation energy can be about 0.1 eV too high for each Sn atom, as our fit to measured intermetallics also finds, with a wide scatter. That changes its energy above the hull only where elemental Sn is a competing phase."], "caution": "The crystal's structure or ground state is in some doubt; see the notes after the results.", "values": {"mean_charges_e": {"In": 0.18, "Ga": -0.1, "Sn": 0.01}, "charges_of_unlike_sites_e": {"Ga1": -0.06, "Ga2": -0.14, "Sn1": -0.03, "Sn2": 0.03}, "mean_basin_volumes_Å3": {"In": 25.2, "Ga": 20.2, "Sn": 27.4}}, "structure": {"cell": {"a": 12.852, "b": 3.912, "c": 8.668, "beta": 78.39}, "sites": [["In", "4i", 0.3067, 0, 0.125], ["Ga", "4i", -0.0046, 0, 0.6579], ["Ga", "4i", 0.3688, 0, 0.7876], ["Sn", "2a", 0, 0, 0], ["Sn", "4i", 0.3446, 0, 0.4645]], "relaxed_in": "r²SCAN", "starting_structure": "a calculated one from the Alexandria database"}, "ground_state": {"method": "r²SCAN", "program": "our DFT code", "energy_above_hull_meV_per_atom": 123, "magnetic_order": "none"}, "notes_on_the_results": {"notes": ["The remaining notes are on the crystal's structure and ground state.", "The crystal's relaxation moved far from the starting structure."]}, "run_times": {"this_property": ["Our DFT code, r²SCAN single point with Bader charges (9 atoms, 432 k-points): 16 s on 16 vCPUs (AMD EPYC)."]}}